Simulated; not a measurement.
{"formula": "NiPtZn", "space_group": "Cm", "property": "plasma frequency and Fermi velocity", "method": {"name": "r²SCAN", "program": "The DFT code and BoltzTraP2 26.3.1", "known_error": "In our tests on 28 metals, its plasma frequencies missed the measured ones by 13% in the median and were mostly too high, most of all in the magnets Fe and FeSn, at 1.7 and 2.6 times the measured."}, "notes": ["BoltzTraP2 interpolated the bands from 852 irreducible k-points. The sums over the Fermi surface are at 300 K, without spin–orbit coupling. The plasma frequency is Drude's, unscreened. All electrons are taken to have one mean free path λ, which isn't calculated. Correlations that make electrons heavier are left out.", "These are the figures of the magnetic order that is given, and can change much with that order.", "The remaining notes are on the crystal's structure and ground state.", "r²SCAN can give a metal moments that are too large, or that the real one lacks, and can choose the wrong order."], "structure": {"cell": {"a": 7.996, "b": 3.829, "c": 5.265, "beta": 103.89}, "sites": [["Ni", "2a", 0, 0, 0], ["Ni", "2a", 0.3286, 0, 0.1551], ["Pt", "2a", 0.3407, 0, 0.6713], ["Pt", "2a", 0.657, 0, 0.3132], ["Zn", "2a", 0.6738, 0, 0.8373], ["Zn", "2a", 0.9938, 0, 0.4827]], "relaxed_in": "r²SCAN", "starting_structure": "a calculated one from the Alexandria database"}, "values": {"plasma_frequency_eV": 4.94, "rms_fermi_velocity_1e5_m_per_s": 5.05, "resistivity_times_mean_free_path_1e-16_ohm_m2": 12.7, "lowest_plasma_frequency_eV": 4.39, "highest_plasma_frequency_eV": 5.44, "resistivity_times_mean_free_path_along_best_axis_1e-16_ohm_m2": 12.1, "resistivity_times_mean_free_path_along_worst_axis_1e-16_ohm_m2": 13.9, "spin_polarisation_of_current_percent": 57}, "ground_state": {"method": "r²SCAN", "program": "dft", "energy_above_hull_meV_per_atom": 60, "magnetic_order": "ferromagnetic"}, "notes_on_the_results": {"notes": ["The plasma frequency is 5.44 eV at 14° from a, 4.93 along b and 4.39 at 14° from the normal to the ab plane, with a root mean square of 4.94.", "The resistivity times λ is 12.1 × 10⁻¹⁶ Ω m² along b, 12.3 at 15° from a and 13.9 at 15° from the normal to the ab plane, with a harmonic mean of 12.7.", "The mean plasma frequency is 4.38 eV for the majority spin and 2.29 eV for the minority spin, which add in squares. In these sums the two spins have 0.14 and 0.34 states per eV and atom, with root-mean-square velocities of 8.29 and 2.78 × 10⁵ m/s. With one relaxation time, the current's spin polarisation is 57%, in favour of the majority spin."]}, "run_times": {"this_property": ["r²SCAN single point with band energies, 3 runs (6 atoms, 1,470 k-points, spin-polarised): from 40 s (bands at 320 k-points) to 49 s (bands at 852 k-points) on 16 vCPUs (AMD EPYC), summing to 2.2 min.", "BoltzTraP2, band interpolation and Boltzmann transport, 2 runs (6 atoms): 24 s (9 bands, 262 irreducible k-points) and 29 s (10 bands, 852 irreducible k-points) on 4 vCPUs (AMD EPYC).", "Together these used 38 vCPU-minutes."]}}